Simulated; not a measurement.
{"formula": "V(PO4)F", "space_group": "C2/c", "property": "refractive index and optical absorption", "method": {"name": "r²SCAN+U by independent particles, moved to HSE06's gap, without excitons, local fields, phonons or spin–orbit coupling", "program": "dft", "known_error": "We have no test on magnets, and in our tests on 54 other crystals with direct gaps over 1.2 eV, it missed the refractive index measured below the gap by 3% on average."}, "notes": ["The onsets share the error of HSE06's gap. In our tests on seven magnetic oxides of Ti or V, HSE06's gap was 0.9 to 2.2 eV wider than the measured one.", "Coordinates of k are in the reciprocal axes of the conventional cell.", "The remaining notes are on the crystal's structure and ground state.", "r²SCAN+U can choose the wrong magnetic order, or give one to a crystal that really has none.", "A U can give moments to a compound with one d electron that really has none, as it does the metal SrVO₃, and VO₂, whose ions really pair."], "caution": "Some of these results are doubtful; see the notes after them.", "values": {"refractive_index_at_long_wavelengths": 1.95, "electronic_permittivity": 3.78, "refractive_index_at_589_nm": 2.03, "refractive_index_at_589_nm_by_polarisation": {"at 58° from a": 1.81, "along b": 1.98, "at 30° from c": 2.26}, "birefringence_at_long_wavelengths": 0.373, "birefringence_at_589_nm": 0.454, "abbe_number": 14, "onset_of_direct_absorption_at_1_per_μm_eV": 3.04, "onset_above_band_gap_eV": 0.18, "onset_of_direct_absorption_at_10_per_μm_eV": 3.96, "direct_absorption_at_589_nm_per_μm": 0, "efficiency_of_an_ideal_solar_cell_0.5_μm_thick_by_direct_absorption_percent": 3.7}, "structure": {"cell": {"a": 7.174, "b": 7.161, "c": 7.151, "beta": 118.05}, "sites": [["V", "4c", 0.25, 0.25, 0], ["P", "4e", 0, 0.1224, 0.25], ["O", "8f", 0.1044, 0.2524, 0.1537], ["O", "8f", 0.1706, 0.0068, 0.426], ["F", "4e", 0, 0.6663, 0.25]], "relaxed_in": "r²SCAN+U (U = 1 eV on V)", "starting_structure": "a calculated one from the Materials Project"}, "ground_state": {"method": "r²SCAN+U", "program": "dft", "energy_above_hull_meV_per_atom": 0, "magnetic_order": "ferromagnetic", "kind_of_order_is_decided_in_this_method": false}, "notes_on_the_results": {"notes": ["Every transition is moved up by 1.62 eV, which makes the least direct gap 2.88 eV, as in HSE06. The band gap in HSE06 is 2.85 eV, and without phonons nothing is absorbed between the two.", "The transition across r²SCAN+U's least direct gap, at the zone-boundary point k = (0.5, 0.5, −0.5), is forbidden or nearly so: its Kane energy 2|p|²/m is under 0.01 eV. The first transition at that point whose mean Kane energy is 1 eV or more lies 2.23 eV higher.", "The polarisations' onsets lie close together: their spread, from where one reaches 1 per μm to where all do, is 0.02 eV.", "Up to 10 eV, the mean ε₂, smoothed, has 5 peaks, of which the lowest in energy and the most prominent are 0.39 at 3.2 eV, 4.4 at 4.2 eV, 4.0 at 5.1 eV and 2.6 at 7.8 eV.", "Sunlight (AM1.5G) offers 2.7 mA/cm² above the band gap of 2.85 eV, of which a film 500 nm thick on a mirror, with no reflection at its front, absorbs 1.6. With only the radiative loss of a perfect absorber with that gap, a film's efficiency would be 3.7%. That is as uncertain as the absorption near the edge.", "The shift exceeds the gap that it corrects, so the strength of the absorption near the edge is uncertain. Where that absorption is strong, the index is uncertain too, even at long wavelengths. In a magnet one shift for all transitions is crude, and those within an ion's own shell, which colour many such crystals, are missing.", "The remaining notes are on the crystal's structure and ground state.", "The magnetic order is undecided, since the lowest states are too close to rank with confidence.", "The gap depends on the order: in r²SCAN+U and on the same k-points, another state, with opposed spins and no net moment, has a gap that is 0.11 eV wider."]}, "run_times": {"this_property": ["HSE06 single point with band energies (14 atoms, 45 k-points, bands at 4 k-points, spin-polarised): 1.8 min on 16 vCPUs (AMD EPYC).", "r²SCAN+U single point with independent-particle optics, 2 runs (14 atoms, 384 k-points, spin-polarised): 78 s (1 k-point for the optics, 28 empty bands) and 4.9 min (48 empty bands) on 16 vCPUs.", "Together these used 2.1 vCPU-hours."]}}